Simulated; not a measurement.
{"formula": "Bi2ZnB2O7", "space_group": "Pba2", "property": "the elastic constants, and the bulk, shear and Young's moduli", "method": {"name": "small strains, starting from the crystal as relaxed in SCAN", "program": "VASP 6.6.1", "run_in": "SCAN", "as_run": ["VASP strained the relaxed crystal, in SCAN."], "in_general": "The cell is strained slightly along each independent direction, its atoms are relaxed, and the elastic constants are read from the stresses, in the ground state's own method and magnetic order. The moduli are Hill's means for a dense polycrystal at 0 K. They say how a perfect crystal gives at first, and nothing of when it yields or breaks. Our DFT code, VASP or ABINIT gives the forces and stresses, and our own scripts fit the constants to them. Outside our DFT code they also relax the atoms, and they correct VASP's stress for its cutoff."}, "notes": ["VASP strained the relaxed crystal, in SCAN."], "structure": {"cell": {"a": 10.808, "b": 10.977, "c": 4.894}, "sites": [["Bi", "4c", 0.0145, 0.1867, 0], ["Bi", "4c", 0.1796, 0.5309, -0.0015], ["Zn", "4c", 0.241, 0.2586, 0.5095], ["B", "4c", 0.0143, 0.6273, 0.4552], ["B", "4c", 0.1159, 0.9789, 0.4981], ["O", "2a", 0, 0, 0.622], ["O", "2b", 0, 0.5, 0.3645], ["O", "4c", 0.0198, 0.6407, 0.751], ["O", "4c", 0.0872, 0.2987, 0.33], ["O", "4c", 0.1298, 0.6727, 0.3136], ["O", "4c", 0.135, 0.0208, 0.2424], ["O", "4c", 0.1969, 0.9139, 0.6483], ["O", "4c", 0.1998, 0.1733, 0.8415]], "relaxed_in": "SCAN", "starting_structure": "a measured one from the Crystallography Open Database"}, "values": {"bulk_modulus_in_GPa": 107, "shear_modulus_in_GPa": 49, "Young's_modulus_in_GPa": 128}, "notes_on_the_results": {"notes": ["Elastic constants in GPa (atoms relaxed under strains of about 1%, x along a and y in the plane of a and b): C₁₁ = 180, C₁₂ = 69.5, C₁₃ = 75.0, C₂₂ = 138, C₂₃ = 90.4, C₃₃ = 181, C₄₄ = 58.6, C₅₅ = 55.3, C₆₆ = 49.1.", "A polycrystal, by Hill's mean: bulk modulus 107 GPa, shear modulus 49.1 GPa, Young's modulus 128 GPa, Poisson's ratio 0.30."]}, "run_times": {"this_calculation": ["The learned potential PET-OMat, finite-difference Hessian to precondition DFT's relaxation, 7 runs (48 atoms): 17 to 29 s each on 4 vCPUs, summing to 3.0 min.", "VASP, SCAN relaxation in a fixed cell for the elastic constants, 6 runs (48 atoms, 32 k-points): from 79 min (8 steps) to 2.2 h (14 steps) on 32 vCPUs, summing to 10 h.", "VASP, SCAN relaxation in a fixed cell for the elastic constants (48 atoms, 32 k-points, 2 steps): 34 min on 16 vCPUs (Intel Xeon).", "Together these used 340 vCPU-hours."]}}